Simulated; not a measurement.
{"formula": "MnNiZn2", "space_group": "I4/mmm", "property": "orbital make-up of the electronic states", "method": {"name": "r²SCAN, with Löwdin's projections of the states", "program": "our DFT code", "known_error": "In our tests on 61 crystals, our DFT code and VASP agreed within 0.05 eV on a centre and 1 point on a share nine times in ten, but another choice of orbitals often changes a share by 10 to 60% of itself, and typically moves a centre by 0.1 eV, or by 0.3 for an early metal's d and 0.7 for a metal's p."}, "notes": ["Our DFT code projects the states on free atoms' orbitals, made orthogonal by Löwdin's method, and our own script averages over energy, so counts and shares are approximate.", "A shell's centre is the mean energy of the middle 80% of its filled states, over all its element's atoms, and its marks are the means around their 10% and 90% points. Its count includes its share of the bonds, so a formally empty shell has one too.", "In our tests against measurement (in arXiv:1505.05245 and arXiv:2007.11150), r²SCAN put the d states of Zn and Cd 1.6 to 3.2 eV too high.", "Energies are from the Fermi level, and states are counted down to −12 eV, or −17 for Zn 3d. A shell may have gaps between its marks, so its centre is a mean and needn't be a level. Weight in a distant band can pull a mark far out, and the centre too.", "Densities of states are of both spins, and are converged to about 5%, except beside narrow peaks and in dips. Those at the Fermi level are averaged over about 0.1 eV, so beside a steep edge they take in its tail.", "The remaining notes are on the crystal's structure and ground state.", "r²SCAN can give a metal moments that are too large, or that the real one lacks, and can choose the wrong order."], "caution": "Some of these results are doubtful; see the notes after them.", "structure": {"cell": {"a": 3.755, "c": 7.237}, "sites": [["Mn", "2a", 0, 0, 0], ["Ni", "2b", 0, 0, 0.5], ["Zn", "4d", 0, 0.5, 0.25]], "relaxed_in": "r²SCAN", "starting_structure": "a calculated one from the Alexandria database"}, "values": {"filled_shells": {"Mn 3d": {"electrons_per_atom": 5.8, "centre_eV": -3.19, "lower_mark_eV": -5.0, "upper_mark_eV": -1.4}, "Ni 3d": {"electrons_per_atom": 9.0, "centre_eV": -2.06, "lower_mark_eV": -3.5, "upper_mark_eV": -1.2}, "Zn 3d": {"electrons_per_atom": 10.0, "centre_eV": -7.73, "lower_mark_eV": -8.2, "upper_mark_eV": -7.2}}, "states_at_the_fermi_level_per_eV_per_atom": 0.45, "mean_states_per_eV_per_atom_in_ranges_from_the_fermi_level": {"−1.5 to 0 eV": 0.51, "−0.3 to 0 eV": 0.41, "0 to 0.3 eV": 0.39, "0 to 1.5 eV": 0.6}, "shares_at_the_fermi_level_percent": {"Mn 3d": 34, "Ni 3d": 23, "Zn 3d": 1, "the rest": 42}, "states_at_the_fermi_level_per_eV_per_atom_of_its_element": {"Mn 3d": 0.62, "Ni 3d": 0.42, "Zn 3d": 0.008}}, "ground_state": {"method": "r²SCAN", "program": "our DFT code", "energy_above_hull_meV_per_atom": 11, "magnetic_order": "ferromagnetic"}, "notes_on_the_results": {"notes": ["Within 1.5 eV of the Fermi level the density of states, per eV and atom and averaged over about 0.1 eV, is highest (1.25) at +1.10 eV. It stays above half of that from +0.93 to +1.43 eV. Within 1.5 eV of the Fermi level it is lowest (0.35) at −0.40 eV.", "The rest of the states lies in shells that aren't named, such as most elements' outer s, or in no orbital, as between the atoms. At the Fermi level it is so large that the named shells are a poor description. Most metals' empty p shells aren't projected on, so their neighbours' counts and shares take in part of that weight."]}, "run_times": {"this_property": ["Our DFT code, r²SCAN single point with density of states (4 atoms, 11×11×11 k-mesh, 20×20×20 k-mesh for the density of states, spin-polarised): 12 s on 16 vCPUs (AMD EPYC)."]}}